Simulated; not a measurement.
{"formula": "Sr2BiGaO6", "space_group": "I4/m", "property": "surface energy and band edges", "of": {"face": "(0 0 1)", "terminations": ["Sr2O2, with BiGaO4 at 2.06 Å beneath it as cut", "BiGaO4, with Sr2O2 at 2.06 Å beneath it as cut"]}, "method": {"name": "r²SCAN on a slab, with HSE06 for the band edges that are marked so", "program": "dft", "known_error": "In our tests on ten faces, ionisation energies were on average 0.4 eV off in HSE06 and 0.8 in r²SCAN, and up to 1.1 and 1.7 too low (MgO), and seven faces' affinities 0.3 and 0.4 eV off on average, and up to 0.9 and 1.2; the surface energy is untested."}, "notes": ["The band edges are the crystal's own, and leave out the face's states in the gap, which either side may hold.", "The cut breaks 12.7 Sr–O (2.59 Å), 3.2 Bi–O (2.09 Å) and 3.2 Ga–O (2.02 Å) bonds per nm², besides 12.7 Sr–O (3.16 Å) contacts, for the two new faces together.", "The slab's two sides differ, so its energy and stress are their means, and any pair of numbers is in the order of the terminations.", "The slab is bare and stoichiometric. A learned potential (PET-OMat) chose its cut and starting positions, from which r²SCAN relaxed it, with its middle held. A reconstruction may have been missed."], "structure": {"cell": {"a": 5.623, "c": 8.225}, "sites": [["Sr", "4d", 0, 0.5, 0.25], ["Bi", "2a", 0, 0, 0], ["Ga", "2b", 0, 0, 0.5], ["O", "4e", 0, 0, 0.2544], ["O", "8h", 0.2058, 0.3096, 0]], "relaxed_in": "r²SCAN", "starting_structure": "a calculated one from the Alexandria database", "slab": {"atoms": 50, "thickness_A": 20.6, "surface_cell": {"a": 5.62, "b": 5.62, "gamma": 90.0}}}, "values": {"mean_surface_energy_J_per_m2": 1.15, "ionisation_energy_eV": [4.26, 6.25], "electron_affinity_eV": [3.26, 5.26], "ionisation_energy_hse06_eV": [4.96, 6.9], "electron_affinity_hse06_eV": [3.2, 5.14], "filled_surface_states_above_valence_top_eV": 0.18, "empty_surface_states_below_conduction_bottom_eV": 0.25, "mean_tensile_surface_stress_averaged_over_directions_N_per_m": 1.6, "outer_atoms_move_out_from_slab_middle_A": [{"O": 0.01, "Sr": -0.17}, {"O": -0.03, "Bi": 0.02, "Ga": -0.12}]}, "ground_state": {"method": "r²SCAN", "program": "dft", "energy_above_hull_meV_per_atom": 22, "magnetic_order": "none"}, "notes_on_the_results": {"notes": ["The values leave out spin–orbit coupling, which takes the crystal's gap from 1.00 to 1.02 eV, and can move both band edges.", "The remaining notes are on the crystal's structure and ground state.", "At its size, the gap in r²SCAN is typically 20 to 40% too narrow, by our tests, and can be under half the real one."]}, "run_times": {"this_property": ["The learned potential PET-OMat, first guess at the structure, which DFT may not use (10 atoms): 8 s on 4 vCPUs (AMD EPYC).", "The learned potential PET-OMat, screening and relaxations of candidate slabs, 3 runs (at most 128 atoms): from 78 s (1 face) to 13 min (12 faces) on 16 vCPUs (AMD EPYC), summing to 17 min.", "r²SCAN single point, 11 runs: from 10 s (10 atoms, 1,700 k-points) to 74 s (100 atoms, 15 k-points, cell with vacuum) on 16 vCPUs, summing to 5.1 min.", "r²SCAN single point, 5 runs: from 19 s (30 atoms, 9 k-points, cell with vacuum) to 37 s (10 atoms, 225 k-points) on 4 vCPUs (Intel Xeon), summing to 2.3 min.", "r²SCAN relaxation in a fixed cell, 6 runs (cell with vacuum): from 12 s (30 atoms, 16 k-points, 5 steps) to 1.8 min (100 atoms, 12 k-points, 8 steps) on 16 vCPUs, summing to 4.0 min.", "r²SCAN single point with band energies, 3 runs (cell with vacuum): from 30 s (50 atoms, 25 k-points, bands at 20 k-points) to 5.2 min (100 atoms, 15 k-points, bands at 22 k-points) on 16 vCPUs, summing to 6.3 min.", "r²SCAN single point with band energies (10 atoms, 5×5×5 k-mesh, bands at 1 k-point): 14 s on 4 vCPUs (Intel Xeon).", "HSE06 single point with band energies (10 atoms, 5×5×5 k-mesh, bands at 2 k-points): 10 s on 16 vCPUs (AMD EPYC).", "HSE06 single point, 3 runs (cell with vacuum): from 31 s (30 atoms, 9 k-points) to 2.0 min (60 atoms, 6 k-points) on 16 vCPUs (Intel Xeon), summing to 3.1 min.", "Together these used 9.7 vCPU-hours.", "These runs were for 4 cuts of its faces together."]}}